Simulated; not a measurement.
{"formula": "Mg3BN3", "space_group": "P6_3/mmc", "property": "orbital make-up of the electronic states", "method": {"name": "r²SCAN, with Löwdin's projections of the states", "program": "our DFT code", "known_error": "In our tests on 61 crystals, our DFT code and VASP agreed within 0.05 eV on a centre and 1 point on a share nine times in ten, but another choice of orbitals often changes a share by 10 to 60% of itself, and typically moves a centre by 0.1 eV, or by 0.3 for an early metal's d and 0.7 for a metal's p."}, "notes": ["Our DFT code projects the states on free atoms' orbitals, made orthogonal by Löwdin's method, and our own script averages over energy, so counts and shares are approximate.", "A shell's centre is the mean energy of the middle 80% of its filled states, over all its element's atoms, and its marks are the means around their 10% and 90% points. Its count includes its share of the bonds, so a formally empty shell has one too.", "What a shell has below the lowest energy that is counted, as in the 2s bands of N, O and F, is left out, so its count can be short.", "Energies are from the valence-band top, and states are counted down to −12 eV. A shell may have gaps between its marks, so its centre is a mean and needn't be a level. Weight in a distant band can pull a mark far out, and the centre too.", "The shares of the highest filled and the lowest empty state are means over any states that are degenerate with them. Those within 0.3 eV can differ, since a flatter band nearby can outweigh that state.", "The remaining notes are on the crystal's structure and ground state.", "The gap in r²SCAN is typically 20 to 30% too narrow, by our tests."], "caution": "Some of these results are doubtful; see the notes after them.", "structure": {"cell": {"a": 3.535, "c": 16.005}, "sites": [["Mg", "2b", 0, 0, 0.25], ["Mg", "4f", "1/3", "2/3", 0.1227], ["B", "2a", 0, 0, 0], ["N", "2c", "1/3", "2/3", 0.25], ["N", "4e", 0, 0, 0.0837]], "relaxed_in": "r²SCAN", "starting_structure": "a measured one from the Crystallography Open Database"}, "values": {"filled_shells": {"B 2p": {"electrons_per_atom": 1.5, "centre_eV": -4.67, "lower_mark_eV": -5.7, "upper_mark_eV": -3.4}, "N 2p": {"electrons_per_atom": 4.8, "centre_eV": -2.92, "lower_mark_eV": -5.6, "upper_mark_eV": -0.7}}, "shares_within_0.3_eV_of_the_valence_band_top_percent": {"N 2p": 95, "the rest": 5}, "shares_within_0.3_eV_of_the_conduction_band_bottom_percent": {"N 2p": 5, "the rest": 95}, "shares_of_the_highest_filled_state_percent": {"N 2p": 96, "the rest": 4}, "shares_of_the_lowest_empty_state_percent": {"N 2p": 1, "the rest": 99}}, "ground_state": {"method": "r²SCAN", "program": "our DFT code", "energy_above_hull_meV_per_atom": 16, "magnetic_order": "none"}, "notes_on_the_results": {"notes": ["The rest of the states lies in shells that aren't named, such as most elements' outer s, or in no orbital, as between the atoms. At the conduction-band bottom it is so large that the named shells are a poor description. Most metals' empty p shells aren't projected on, so their neighbours' counts and shares take in part of that weight.", "The remaining notes are on the crystal's structure and ground state.", "Only estimates put some other structures of this formula higher, so one may still be lower. They rest partly on a stored DFT result in our DFT code's r²SCAN+rVV10, shifted by a fit to the scale of our DFT code's r²SCAN, and partly on a structure that a learned potential relaxed, and DFT didn't."]}, "run_times": {"this_property": ["Our DFT code, r²SCAN single point with density of states (14 atoms, 192 k-points, 1,296-point k-mesh for the density of states): 5 s on 16 vCPUs (AMD EPYC)."]}}